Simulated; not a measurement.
{"formula": "La4Al2O9", "space_group": "P2_1/c", "property": "point defect", "of": {"defect": "O vacancy", "site": ["O", "4e", 0.4252, 0, 0.1064]}, "method": {"name": "HSE06 supercell at one k-point, with the atoms held where r²SCAN left them after a search in PBEsol, and corrected for its size", "program": "VASP 6.6.1, with our DFT code for the band gap and the permittivities, and pydefect 0.10.1 for the correction", "known_error": "Seven anion vacancies' levels were 0.5 eV from measured ones on average."}, "notes": ["Charges from +2 to 0 were calculated, in a supercell of 120 atoms whose images lie 11.5 Å apart. There, at one mean-value k-point, away from Γ, VASP relaxed seven defect structures with PBEsol, and then, with r²SCAN, the best at each charge that the defect held. A relaxation stops, often at its first step in the second functional, once it is predicted to gain under 4 meV more in the first or 8 meV in the second, and that gain is counted. One that runs out of steps may have up to 50 meV left. The size correction (after Kumagai and Oba) uses a static permittivity of 13.2 to 17.8 by axis. Of three sites it is on the one that is lowest at a charge of +2, by 1.25 and 1.37 eV in PBEsol. Its other charges were started only there, and on another site its levels may differ. Of the nine sites that O has, only three were calculated.", "The remaining notes are on the crystal's structure and ground state.", "The gap in r²SCAN is typically 20 to 30% too narrow, by our tests."], "caution": "Some of these results are doubtful; see the notes after them.", "values": {"host_band_gap_eV": 5.71, "stable_charges": [2, 1, 0], "further_charges_may_be_stable": true, "transition_levels": [{"charges": "+2/+1", "above_valence_band_eV": 3.61, "below_conduction_band_eV": 2.11}, {"charges": "+1/0", "above_valence_band_eV": 4.8, "below_conduction_band_eV": 0.92}]}, "structure": {"cell": {"a": 7.946, "b": 11.087, "c": 11.449, "beta": 109.82}, "sites": [["La", "4e", 0.0246, 0.0943, 0.2922], ["La", "4e", 0.1667, 0.6256, 0.5737], ["La", "4e", 0.3369, 0.1262, 0.9173], ["La", "4e", 0.4721, 0.5811, 0.188], ["Al", "4e", 0.1503, 0.1937, 0.6229], ["Al", "4e", 0.2721, 0.6957, 0.8689], ["O", "4e", 0.0633, 0.7392, 0.8778], ["O", "4e", 0.0703, 0.0079, 0.8981], ["O", "4e", 0.1374, 0.2284, 0.4708], ["O", "4e", 0.2029, 0.0445, 0.6748], ["O", "4e", 0.2694, 0.7172, 0.2388], ["O", "4e", 0.281, 0.2156, 0.2471], ["O", "4e", 0.279, 0.5443, 0.8268], ["O", "4e", 0.4146, 0.7336, 0.0172], ["O", "4e", 0.4252, 0, 0.1064]], "relaxed_in": "r²SCAN", "starting_structure": "a calculated one from the Materials Project"}, "ground_state": {"method": "r²SCAN", "program": "our DFT code", "energy_above_hull_meV_per_atom": 12, "magnetic_order": "none"}, "notes_on_the_results": {"notes": ["VASP then ran HSE06 on three of the defect's structures and on the perfect cell, with the atoms held. Those are the states that were stable in r²SCAN or might become so, and the hybrid hasn't tested any other charge. The valence-band top is the perfect cell's highest level, moved by r²SCAN's step from its k-point to the true top, and the gap of 5.7 eV is HSE06's by our DFT code.", "As the Fermi level rises through the gap, the defect's charge goes from +2 to +1, then 0. (+2/+1) lies 3.61 eV above the valence-band top and 2.11 eV below the conduction-band bottom. (+1/0) lies 4.80 eV above the valence-band top and 0.92 eV below the conduction-band bottom. No negative state was found to be stable in the gap.", "Counting from the valence-band top, the study from r²SCAN's energies, in the same gap, has (+2/+1) at 3.55 eV; (+1/0) at 4.80 eV.", "At a charge of +2, its 4 nearest La (at first 2.39 to 2.47 Å away) move about 0.25 Å outwards. At a charge of +1, with one unpaired electron and 84% of the atoms' spin on four La, its 4 nearest La (at first 2.39 to 2.47 Å away) move about 0.15 Å outwards. At a charge of 0, its 4 nearest La (at first 2.39 to 2.47 Å away) move about 0.1 Å outwards.", "Much of the conduction-band bottom lies on La, whose 4f levels r²SCAN misplaces, so the defect's levels are less sure than usual. No run was made at a negative charge, since the search stops where PBEsol shows no level of the defect's own for more electrons, so such a state isn't ruled out.", "HSE06 often makes so wide a gap too narrow, by a few tenths of an eV or, in the widest, by over 2 eV, so levels may lie further from one edge or both than is given, and one just inside the true gap may be missed."]}, "run_times": {"this_property": ["Our DFT code, r²SCAN single point (60 atoms, 12 k-points): 15 s on 16 vCPUs (AMD EPYC).", "Our DFT code, HSE06 single point with band energies (60 atoms, 6 k-points, bands at 1 k-point): 7.9 min on 32 vCPUs (AMD EPYC).", "Our DFT code, r²SCAN single point with band energies (60 atoms, 24 k-points, bands at 4 k-points): 22 s on 16 vCPUs (AMD EPYC).", "Our DFT code, r²SCAN DFPT Γ-point phonons, permittivity and Born charges with their ground state (60 atoms, 12 k-points, further k-points of its own for the field's response): 6.8 min on 16 vCPUs (AMD EPYC).", "pydefect, finite-size charge corrections, 9 runs: 2 to 4 s each on 4 vCPUs, summing to 27 s.", "Its runs, timed or not, include those on the perfect crystal, and the semilocal search for the defect's structures."]}}